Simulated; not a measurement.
{"formula": "Hf2Zr6Fe", "space_group": "P-62m", "property": "relaxed structure and formation energy", "method": {"name": "r²SCAN", "program": "dft", "known_error": "On magnetic metals in our tests, it missed measured formation enthalpies by 0.08 eV per atom and volumes by 2% on average. Its competing phases and elements may have used any of our builds. Put on one zero, their energies agreed within 0.13 meV per atom in nine of ten, but about one magnetic run in fifty ended in another state."}, "notes": ["A learned potential took the relaxation's first steps, and DFT finished it. No distortion of lower symmetry was looked for, except any that an order of spins or orbitals brings, so the crystal may be unstable against one.", "The values with spin–orbit coupling rest on a further run, with no atom moved and the spins started along c. All the others leave it out.", "The hull is built from a list of measured and predicted phases of these elements, in the same method. Most of those were relaxed by a learned potential and then loosely by DFT, which in a few left the potential's cell as it was.", "In our tests the cohesive energies of 22 transition metals missed by 0.4 eV per atom on average, and a compound carries its elements' errors in proportion.", "The states at the Fermi level are averaged over about 0.1 eV.", "A label such as Zr1 counts that element's sites, in the structure's order.", "The formation energy is relative to hcp Hf, ω-Zr (lower in r²SCAN than its usual form) and ferromagnetic bcc Fe.", "Our list of phases has no other structure of this formula, so none was compared.", "r²SCAN puts the magnetic metals Cr, Fe and Co too low in energy beside many of their compounds, so one that has been made can seem unstable, most of all where that element is among its competing phases. In our tests, the formation energies of CoSb, Co₂P, Zr₂Co, HfCo₂, FeGe, FeSi and Cr₃Si lay about 0.1 to 0.2 eV per atom above measured ones, but those of Pt's alloys with Cr or Fe (CrPt₃, FePt, FePt₃ and Fe₃Pt) lay about as far below.", "r²SCAN can give a metal moments that are too large, or that the real one lacks, and can choose the wrong order."], "structure": {"cell": {"a": 8.299, "c": 3.295}, "sites": [["Hf", "2c", "1/3", "2/3", 0], ["Zr", "3f", 0.2454, 0, 0], ["Zr", "3g", 0.6139, 0, 0.5], ["Fe", "1b", 0, 0, 0.5]], "relaxed_in": "r²SCAN", "before_relaxation": {"source": "a calculated one from the Alexandria database", "space_group": "P-62m", "cell": {"a": 8.31, "c": 3.288}, "sites": [["Hf", "2c", "1/3", "2/3", 0], ["Zr", "3f", 0.2442, 0, 0], ["Zr", "3g", 0.6144, 0, 0.5], ["Fe", "1b", 0, 0, 0.5]]}}, "values": {"formation_energy_eV_per_atom": 0.042, "energy_above_hull_meV_per_atom": 100, "cohesive_energy_eV_per_atom": 5.68, "band_gap_eV": 0.0, "states_at_fermi_level_per_eV_per_atom": 1.2, "unenhanced_sommerfeld_coefficient_mJ_per_K2_per_mol_of_atoms": 2.83, "density_g_per_cm3": 8.11, "volume_Å3_per_atom": 21.84, "magnetic_order": "antiferromagnetic", "kind_of_order_is_decided_in_this_method": true, "net_moment_μB_per_formula_unit": 0.0, "formation_energy_with_spin_orbit_eV_per_atom": 0.039, "band_gap_with_spin_orbit_eV": 0.0, "states_at_fermi_level_with_spin_orbit_per_eV_per_atom": 1.21, "dimensions_of_bonding": 3, "is_polar": false, "nearest_neighbours_Å": {"Zr–Fe": 2.62, "Hf–Zr": 3.06}, "neighbours": {"Hf": "9 Zr (6 at 3.06 and 3 at 3.19 Å) and 2 Hf at 3.30 Å", "Zr1": "2 Fe at 2.62 Å (78° apart), 2 Hf at 3.19 Å and 10 Zr at 3.26 to 3.53 Å", "Zr2": "4 Hf at 3.06 Å, 1 Fe at 3.20 Å and 8 Zr (4 at 3.26, 2 at 3.30 and 2 at 3.47 Å)", "Fe": "9 Zr (6 at 2.62 and 3 at 3.20 Å)"}, "shortest_distances_of_other_pairs_Å": {"Fe–Fe": 3.3}, "lowest_mixture_of_other_formulas": [{"formula": "HfZr2", "space_group": "P6/mmm", "share_of_atoms": 0.5, "formation_energy_eV_per_atom": -0.03, "structure_is_from": "OQMD"}, {"formula": "Zr", "share_of_atoms": 0.333}, {"formula": "HfFe2", "space_group": "Fd-3m", "share_of_atoms": 0.167, "formation_energy_eV_per_atom": -0.256, "structure_is_from": "the Materials Project"}], "energy_above_that_mixture_meV_per_atom": 100}, "run_times": {"relaxation_and_ground_state": ["The learned potential PET-OMat, first guess at the structure, which DFT may not use (9 atoms): 9 s on 4 vCPUs (AMD EPYC).", "r²SCAN single point, 11 runs: from 12 s (9 atoms, 275 k-points, light settings) to 58 s (9 atoms, 576 k-points, spin-polarised, light settings) on 4 vCPUs (AMD EPYC), summing to 5.8 min.", "r²SCAN single point, 10 runs (spin-polarised): from 27 s (18 atoms, 80 k-points, light settings) to 3.2 min (36 atoms, 144 k-points, light settings) on 16 vCPUs (AMD EPYC), summing to 11 min.", "r²SCAN relaxation, 3 runs (spin-polarised): from 26 s (9 atoms, 300 k-points, 5 steps) to 1.8 min (18 atoms, 96 k-points, 6 steps) on 16 vCPUs (AMD EPYC), summing to 4.0 min.", "r²SCAN single point (18 atoms, 240 k-points, spin-polarised): 2.3 min on 16 vCPUs (AMD EPYC).", "r²SCAN single point with band energies (18 atoms, 270 k-points, bands at 142 k-points, spin-polarised): 2.1 min on 16 vCPUs (AMD EPYC).", "r²SCAN single point with density of states (18 atoms, 54 k-points, 432-point k-mesh for the density of states, spin-polarised): 55 s on 16 vCPUs (AMD EPYC).", "r²SCAN+SOC single point with density of states (18 atoms, 54 k-points, 432-point k-mesh for the density of states): 2.9 min on 16 vCPUs (AMD EPYC).", "Together these used 6.6 vCPU-hours."]}}